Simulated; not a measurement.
{"formula": "C4H6Cl4Cu4N4", "space_group": "P2_1/c", "property": "orbital make-up of the electronic states", "method": {"name": "r²SCAN+rVV10, with Löwdin's projections of the states", "program": "our DFT code", "known_error": "In our tests on 61 crystals, our DFT code and VASP agreed within 0.05 eV on a centre and 1 point on a share nine times in ten, but another choice of orbitals often changes a share by 10 to 60% of itself, and typically moves a centre by 0.1 eV, or by 0.3 for an early metal's d and 0.7 for a metal's p."}, "notes": ["Our DFT code projects the states on free atoms' orbitals, made orthogonal by Löwdin's method, and our own script averages over energy, so counts and shares are approximate.", "A shell's centre is the mean energy of the middle 80% of its filled states, over all its element's atoms, and its marks are the means around their 10% and 90% points. Its count includes its share of the bonds, so a formally empty shell has one too.", "Energies are from the valence-band top, and states are counted down to −12 eV. A shell may have gaps between its marks, so its centre is a mean and needn't be a level. Weight in a distant band can pull a mark far out, and the centre too.", "The shares of the highest filled and the lowest empty state are means over any states that are degenerate with them. Those within 0.3 eV can differ, since a flatter band nearby can outweigh that state.", "The rest of the states lies in shells that aren't named, such as most elements' outer s, or in no orbital, as between the atoms. Most metals' empty p shells aren't projected on, so their neighbours' counts and shares take in part of that weight.", "The remaining notes are on the crystal's structure and ground state.", "r²SCAN binds monovalent Cu in halides too weakly against divalent Cu and the metal, by 0.3 to 0.5 eV for each Cu atom in our tests against measurement. So it makes the real CuCl, CuBr and CuI unstable, and halides with less Cu too stable.", "r²SCAN+rVV10 puts Cu's and Ag's filled d levels too high, so such a compound's gap is typically 0.6 to 1.1 eV too narrow, and can close."], "caution": "Some of these results are doubtful; see the notes after them.", "structure": {"cell": {"a": 6.801, "b": 6.106, "c": 13.474, "beta": 97.95}, "sites": [["Cu", "4e", 0.1032, 0.0949, 0.3389], ["Cu", "4e", 0.1721, 0.1468, 0.0493], ["C", "4e", 0.3987, 0.7083, 0.3417], ["C", "4e", 0.4566, 0.6339, 0.9241], ["N", "4e", 0.3384, 0.0389, 0.4308], ["N", "4e", 0.3815, 0.1763, 0.5103], ["H", "4e", 0.2579, 0.632, 0.3527], ["H", "4e", 0.375, 0.7101, 0.7689], ["H", "4e", 0.511, 0.5811, 0.3412], ["Cl", "4e", 0.1176, 0.1946, 0.7024], ["Cl", "4e", 0.1259, 0.7168, 0.5681]], "relaxed_in": "r²SCAN+rVV10", "starting_structure": "a measured one from the Crystallography Open Database"}, "values": {"filled_shells": {"Cu 3d": {"electrons_per_atom": 9.7, "centre_eV": -1.23, "lower_mark_eV": -3.4, "upper_mark_eV": -0.4}, "C 2p": {"electrons_per_atom": 2.6, "centre_eV": -6.39, "lower_mark_eV": -9.3, "upper_mark_eV": -4.0}, "N 2p": {"electrons_per_atom": 3.2, "centre_eV": -6.2, "lower_mark_eV": -10.2, "upper_mark_eV": -2.2}, "H 1s": {"electrons_per_atom": 0.6, "centre_eV": -6.15, "lower_mark_eV": -7.7, "upper_mark_eV": -4.4}, "Cl 3p": {"electrons_per_atom": 5.6, "centre_eV": -4.04, "lower_mark_eV": -5.5, "upper_mark_eV": -1.1}}, "shares_within_0.3_eV_of_the_valence_band_top_percent": {"Cu 3d": 69, "Cl 3p": 19, "N 2p": 7, "C 2p": 1, "the rest": 5}, "shares_within_0.3_eV_of_the_conduction_band_bottom_percent": {"N 2p": 60, "Cu 3d": 30, "Cl 3p": 7, "the rest": 3}, "shares_of_the_highest_filled_state_percent": {"Cu 3d": 65, "Cl 3p": 20, "N 2p": 9, "C 2p": 1, "the rest": 5}, "shares_of_the_lowest_empty_state_percent": {"N 2p": 62, "Cu 3d": 29, "Cl 3p": 5, "the rest": 4}}, "ground_state": {"method": "r²SCAN+rVV10", "program": "our DFT code", "energy_above_hull_meV_per_atom": 222, "magnetic_order": "none"}, "notes_on_the_results": {"notes": ["What a shell has below the lowest energy that is counted, as in the 2s bands of N, O and F, is left out, so its count can be short. That limit may run through a band here, so the marks and centres of N 2p may depend on it."]}, "run_times": {"this_property": ["Our DFT code, r²SCAN+rVV10 single point with density of states (44 atoms, 75 k-points, 405-point k-mesh for the density of states): 1.9 min on 16 vCPUs (AMD EPYC)."]}}